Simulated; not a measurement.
{"formula": "FeCo2Ir9", "space_group": "P4/mmm", "property": "relaxed structure and formation energy", "method": {"name": "r²SCAN", "program": "dft", "known_error": "On magnetic metals in our tests, it missed measured formation enthalpies by 0.08 eV per atom and volumes by 2% on average. Its competing phases and elements may have used any of our builds. Put on one zero, their energies agreed within 0.13 meV per atom in nine of ten, but about one magnetic run in fifty ended in another state."}, "notes": ["A learned potential took the relaxation's first steps, and DFT finished it. No distortion of lower symmetry was looked for, except any that an order of spins or orbitals brings, so the crystal may be unstable against one.", "The values with spin–orbit coupling rest on a further run, with no atom moved and the spins started along c. All the others leave it out.", "The hull is built from a list of measured and predicted phases of these elements, in the same method. Most of those were relaxed by a learned potential and then loosely by DFT, which in a few left the potential's cell as it was.", "In our tests the cohesive energies of 22 transition metals missed by 0.4 eV per atom on average, and a compound carries its elements' errors in proportion.", "The states at the Fermi level are averaged over about 0.1 eV.", "A label such as Ir1 counts that element's sites, in the structure's order.", "The formation energy is relative to ferromagnetic bcc Fe, ferromagnetic fcc Co (lower in r²SCAN than its usual form) and fcc Ir.", "Our list of phases has no other structure of this formula, so none was compared.", "r²SCAN puts the magnetic metals Cr, Fe and Co too low in energy beside many of their compounds, so one that has been made can seem unstable, most of all where that element is among its competing phases. In our tests, the formation energies of CoSb, Co₂P, Zr₂Co, HfCo₂, FeGe, FeSi and Cr₃Si lay about 0.1 to 0.2 eV per atom above measured ones, but those of Pt's alloys with Cr or Fe (CrPt₃, FePt, FePt₃ and Fe₃Pt) lay about as far below.", "r²SCAN can give a metal moments that are too large, or that the real one lacks, and can choose the wrong order."], "structure": {"cell": {"a": 3.8, "c": 11.329}, "sites": [["Fe", "1a", 0, 0, 0], ["Co", "2g", 0, 0, 0.333], ["Ir", "1c", 0.5, 0.5, 0], ["Ir", "2e", 0, 0.5, 0.5], ["Ir", "2h", 0.5, 0.5, 0.334], ["Ir", "4i", 0, 0.5, 0.1678]], "relaxed_in": "r²SCAN", "before_relaxation": {"source": "a calculated one from the Alexandria database", "space_group": "P4/mmm", "cell": {"a": 3.805, "c": 11.445}, "sites": [["Fe", "1a", 0, 0, 0], ["Co", "2g", 0, 0, 0.3312], ["Ir", "1c", 0.5, 0.5, 0], ["Ir", "2e", 0, 0.5, 0.5], ["Ir", "2h", 0.5, 0.5, 0.3339], ["Ir", "4i", 0, 0.5, 0.1673]]}}, "values": {"formation_energy_eV_per_atom": -0.002, "energy_above_hull_meV_per_atom": 46, "cohesive_energy_eV_per_atom": 6.52, "band_gap_eV": 0.0, "states_at_fermi_level_per_eV_per_atom": 0.83, "unenhanced_sommerfeld_coefficient_mJ_per_K2_per_mol_of_atoms": 1.96, "density_g_per_cm3": 19.33, "volume_Å3_per_atom": 13.63, "magnetic_order": "antiferromagnetic", "kind_of_order_is_decided_in_this_method": true, "net_moment_μB_per_formula_unit": 0.0, "formation_energy_with_spin_orbit_eV_per_atom": -0.01, "band_gap_with_spin_orbit_eV": 0.0, "states_at_fermi_level_with_spin_orbit_per_eV_per_atom": 0.84, "dimensions_of_bonding": 3, "is_polar": false, "nearest_neighbours_Å": {"Co–Ir": 2.67, "Ir–Ir": 2.67, "Fe–Ir": 2.69}, "neighbours": {"Fe": "12 Ir at 2.69 Å [cuboctahedron]", "Co": "12 Ir (4 at 2.67, 4 at 2.68 and 4 at 2.69 Å) [cuboctahedron]", "Ir1": "4 Fe at 2.69 Å and 8 Ir at 2.69 Å [cuboctahedron]", "Ir2": "8 Ir (4 at 2.67 and 4 at 2.69 Å) and 4 Co at 2.68 Å [cuboctahedron]", "Ir3": "8 Ir at 2.67 Å and 4 Co at 2.69 Å [cuboctahedron]", "Ir4": "2 Co at 2.67 Å, 8 Ir (2 at 2.67 and 6 at 2.69 Å) and 2 Fe at 2.69 Å [cuboctahedron]"}, "shortest_distances_of_other_pairs_Å": {"Fe–Co": 3.77, "Co–Co": 3.78, "Fe–Fe": 3.8}, "lowest_mixture_of_other_formulas": [{"formula": "FeIr7", "space_group": "Fm-3m", "share_of_atoms": 0.667, "formation_energy_eV_per_atom": -0.071, "structure_is_from": "Alexandria"}, {"formula": "Co", "share_of_atoms": 0.167}, {"formula": "Ir", "share_of_atoms": 0.167}], "energy_above_that_mixture_meV_per_atom": 46}, "run_times": {"relaxation_and_ground_state": ["The learned potential PET-OMat, first guess at the structure, which DFT may not use (12 atoms): 6 s on 4 vCPUs (AMD EPYC).", "r²SCAN single point, 6 runs (12 atoms): from 8 s (50 k-points, spin-polarised) to 33 s (288 k-points, spin-polarised, light settings) on 4 vCPUs (AMD EPYC), summing to 2.1 min.", "r²SCAN single point, 12 runs (spin-polarised): from 12 s to 57 s (both of those: 24 atoms, 144 k-points, light settings) on 16 vCPUs, summing to 4.4 min.", "r²SCAN relaxation, 5 runs (spin-polarised): from 13 s (12 atoms, 256 k-points, 5 steps) to 50 s (24 atoms, 294 k-points, 4 steps) on 16 vCPUs (AMD EPYC), summing to 2.1 min.", "r²SCAN single point with band energies (24 atoms, 294 k-points, bands at 72 k-points, spin-polarised): 52 s on 16 vCPUs (AMD EPYC).", "r²SCAN single point with density of states (24 atoms, 64 k-points, 512-point k-mesh for the density of states, spin-polarised): 29 s on 16 vCPUs (AMD EPYC).", "r²SCAN+SOC single point with density of states (24 atoms, 64 k-points, 512-point k-mesh for the density of states): 1.8 min on 16 vCPUs (AMD EPYC).", "Together these used 2.7 vCPU-hours."]}}